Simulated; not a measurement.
{"formula": "Sr2ScInTe5", "space_group": "Cmc2_1", "property": "Bader charges", "method": {"name": "r²SCAN+rVV10, with Bader's analysis of the density", "program": "our DFT code", "known_error": "In our tests on over 100 crystals, our DFT code's and VASP's mean charges of an element differed by 0.01 e in the median, and by about 0.3 e at most, in perchlorates, where our DFT code's match a calculation with all the electrons."}, "notes": ["Sites are numbered by element in the order of the structure's list, and are given only where an element's atoms differ by 0.05 e or more.", "A Bader charge is not an oxidation state: in a salt it's usually smaller, and in an alloy it also counts how the atoms share the space.", "Our own script averages the atoms' charges, and gives any maximum of the density on a bond between two like atoms of a non-metal or metalloid to those atoms.", "The values leave out spin–orbit coupling.", "The remaining notes are on the crystal's structure and ground state.", "Without spin–orbit coupling, a narrow gap in r²SCAN+rVV10 of a compound of Sb, Te, Hg or Tl can be too wide as well as too narrow.", "With spin–orbit coupling a gap in r²SCAN+rVV10 is usually too narrow, so it needn't be nearer the real one than the gap without."], "structure": {"cell": {"a": 4.373, "b": 19.558, "c": 13.85}, "sites": [["Sr", "4a", 0, 0.1176, 0], ["Sr", "4a", 0, 0.1326, 0.3646], ["Sc", "4a", 0, 0.2113, 0.6581], ["In", "4a", 0, 0.4434, 0.2416], ["Te", "4a", 0, 0.0531, 0.6191], ["Te", "4a", 0, 0.2879, 0.0173], ["Te", "4a", 0, 0.3057, 0.3093], ["Te", "4a", 0, 0.3569, 0.6787], ["Te", "4a", 0, 0.495, 0.9165]], "relaxed_in": "r²SCAN+rVV10", "starting_structure": "a calculated one from the Alexandria database"}, "values": {"mean_charges_e": {"Sr": 1.5, "Sc": 1.71, "In": 0.79, "Te": -1.1}, "charges_of_unlike_sites_e": {"Te1": -0.74, "Te2": -1.27, "Te3": -1.15, "Te4": -1.33, "Te5": -1.01}, "mean_basin_volumes_Å3": {"Sr": 20.9, "Sc": 12.3, "In": 22.3, "Te": 44.0}}, "ground_state": {"method": "r²SCAN+rVV10", "program": "our DFT code", "energy_above_hull_meV_per_atom": 27, "magnetic_order": "none"}, "run_times": {"this_property": ["Our DFT code, r²SCAN+rVV10 single point with Bader charges (18 atoms, 80 k-points): 37 s on 16 vCPUs (Intel Xeon)."]}}